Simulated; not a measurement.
{"formula": "Zr3AuC2", "space_group": "P6_3/mmc", "property": "optical response and colour of a metal", "method": {"name": "r²SCAN", "program": "dft", "known_error": "In our tests on 21 metals, its reflectance near 633 nm missed the measured one by 4 percentage points in the median, but by 19 to 28 in copper, TiN and AuAl₂, and in an earlier test by 38 in VN."}, "notes": ["The spectrum is that of independent particles, without local fields or spin–orbit coupling. The free electrons' damping isn't calculated, but taken as 0.1 eV. The transitions between bands are smeared by 0.1 eV, and their lifetimes, which would smooth peaks and dips, are left out.", "A reflectance is a flat surface's at normal incidence, and the colour is that of its mirror reflection in daylight. They and ε are means over polarisations. The film is free-standing and has that mean ε, and the sunlight is AM1.5G. The sphere is far smaller than the wavelength, and a value for a range is a mean over photon energy. The dip is the lowest clear local minimum from 390 to 750 nm, and its place is only rough.", "These are the figures of the magnetic order that is given, and can change much with that order. The plasma energy and colour can be far off if the moments are false.", "The lowest plasmon is taken as the first energy at which ε₁ rises through zero with an ε₂ under 2, or under 5 if that zero is sharp. The strongest peak of energy loss can lie far higher. Over 8 eV ε₁ often grazes zero, so the plasmon can be many eV wide, and another zero could have counted. Its energy hasn't been tested against measurement."], "caution": "The crystal's structure or ground state is in some doubt; see the notes after the results.", "values": {"unscreened_plasma_energy_of_free_electrons_eV": 3.54, "least_unscreened_plasma_energy_over_polarisations_eV": 2.59, "polarisation_of_plasmon_and_onset": "across c", "lowest_plasmon_eV": 14.11, "interband_onset_eV": null, "reflectance_percent": {"450 nm": 44, "550 nm": 45, "633 nm": 47, "650 nm": 48}, "permittivity_at_633_nm": {"ε1": 2.3, "ε2": 16}, "dip_in_reflectance": {"wavelength_nm": 450, "reflectance_percent": 44}, "interband_ε2": {"0.5 eV": 45, "0.75 eV": 35, "1 eV": 27, "1.25 eV": 22, "1.5 eV": 25, "2 eV": 15, "3 eV": 16, "5 eV": 8.3}, "colour_CIELAB": {"L*": 73, "a*": 2, "b*": 1, "C*": 2}, "sunlight_absorbed_by_an_opaque_piece_percent": 47, "daylight_through_a_10_nm_film_percent": 30, "width_of_hyperbolic_range_eV": 0.0, "absorption_of_a_small_sphere_in_water_um2_per_um3": {"400 to 700 nm": 15, "700 to 1350 nm": 6.0}, "mean_interband_ε2_from_800_to_2500_nm": 29}, "structure": {"cell": {"a": 3.357, "c": 19.318}, "sites": [["Zr", "2a", 0, 0, 0], ["Zr", "4f", "1/3", "2/3", 0.135], ["Au", "2b", 0, 0, 0.25], ["C", "4f", "1/3", "2/3", 0.5729]], "relaxed_in": "r²SCAN", "starting_structure": "a calculated one from the Open Quantum Materials Database"}, "ground_state": {"method": "r²SCAN", "program": "dft", "energy_above_hull_meV_per_atom": 19, "magnetic_order": "ferromagnetic", "kind_of_order_is_decided_in_this_method": false}, "notes_on_the_results": {"notes": ["The free electrons' plasma energy is 3.54 eV (3.9 across c and 2.6 along c). The plasmon is given for light polarised across c, where the crystal conducts best. That polarisation's ε₁ first rises through zero at 1.16 eV, but with an ε₂ of 22 that is too damped to count as a plasmon. The lowest zero that is sharp, or has little loss, is the plasmon at 14.11 eV.", "Up to 8 eV, the mean ε₂ of the transitions between bands has a local peak of 8.7 at 7.2 eV. For light polarised across c, the ε₂ of the transitions between bands is already over 1 at 0.3 eV, the lowest energy that is looked at, so no onset is given. A clear window, in which it stays under 1 just above the plasmon, is looked for only where the plasmon lies under 5 eV.", "At 633 nm, depending on the polarisation, it reflects 50% across c and 42% along c, a contrast of 8 points.", "The absorption of a small sphere of it in water has no strong, clear peak between 0.5 and 5 eV, but rises to 51 μm² per μm³ by 5 eV. The sphere's plasmon needs ε₁ near −3.5 and a small ε₂.", "From 5.72 eV to 6.54 eV, ε₁ is negative for one polarisation and positive for another, and that is the widest of several such stretches. But to count as hyperbolic it has to be larger in size than ε₂ in both, and no such range is 0.05 eV wide. Within that stretch it comes nearest at 6.44 eV, where ε is −0.36 + 6.4i across c and 2.5 + 9.6i along c.", "The remaining notes are on the crystal's structure and ground state.", "The magnetic order is undecided, since the lowest states are too close to rank with confidence. DFT often gives a metal weak moments that the real one lacks, so this one's may not be real."]}, "run_times": {"this_property": ["r²SCAN single point with independent-particle optics (12 atoms, 675 k-points, 153 bands, k·p interpolation between the k-points, spin-polarised): 67 s on 16 vCPUs (AMD EPYC)."]}}